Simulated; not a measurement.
{"formula": "KCe2Cl6", "space_group": "C2/c", "property": "electric field gradients and quadrupole couplings", "method": {"name": "r²SCAN+U (U = 1 eV on Ce)", "program": "dft", "known_error": "In our tests on 74 crystals, none a known magnet or with a U, 83 quadrupole couplings lay typically 10% from the measured ones, but small ones can be far off, and in four salts with nearly degenerate d orbitals Fe's Mössbauer splittings were mostly 1.6 to 3 times too large."}, "notes": ["The gradients are for atoms at rest. Vzz is the tensor's principal value of largest size. A coupling is the size of eQVzz/h, for the isotope's tabulated quadrupole moment Q (Stone, IAEA, INDC(NDS)-0833, 2021). A site's number counts its element's sites in the structure's order.", "Spin–orbit coupling is left out, which can move the gradients at and beside Ce. In our tests it moved some heavy elements' by next to nothing, and Bi's in Bi₂Se₃ by over half.", "The remaining notes are on the crystal's structure and ground state.", "In our tests on UO₂, CeO₂ and CeF₃, the gap in r²SCAN+U was about 1 to 3 eV too narrow (against the measured gaps in Chen and Kaltsoyannis, J. Phys. Chem. C 126, 11426, 2022; Lukens et al., Chemical Science, 2023; and Itoh et al., Journal of Luminescence, 2009).", "r²SCAN+U can choose the wrong magnetic order, or give one to a crystal that really has none."], "caution": "The crystal's structure or ground state is in some doubt; see the notes after the results.", "values": {"sites": {"K": {"Vzz_1e21_V_per_m2": -1.7, "asymmetry": 0.51, "isotope": "39K", "quadrupole_coupling_size_MHz": 2.47, "highest_NQR_line_MHz": 1.29}, "Ce": {"Vzz_1e21_V_per_m2": null}, "Cl1": {"Vzz_1e21_V_per_m2": -5.27, "asymmetry": 0.08, "Vzz_axis": "at 85° to its shortest bond (to Ce)", "isotope": "35Cl", "quadrupole_coupling_size_MHz": 10.4, "highest_NQR_line_MHz": 5.21}, "Cl2": {"Vzz_1e21_V_per_m2": 1.87, "asymmetry": 0.46, "isotope": "35Cl", "quadrupole_coupling_size_MHz": 3.7, "highest_NQR_line_MHz": 1.92}, "Cl3": {"Vzz_1e21_V_per_m2": -2.07, "asymmetry": 0.52, "isotope": "35Cl", "quadrupole_coupling_size_MHz": 4.08, "highest_NQR_line_MHz": 2.13}}}, "structure": {"cell": {"a": 17.216, "b": 8.957, "c": 7.994, "beta": 103.61}, "sites": [["K", "4e", 0, 0.1635, 0.25], ["Ce", "8f", 0.2431, 0.0047, 0.8717], ["Cl", "8f", 0.1182, 0.0011, 0.0584], ["Cl", "8f", 0.1712, 0.3133, 0.3379], ["Cl", "8f", 0.1735, 0.3165, 0.8331]], "relaxed_in": "r²SCAN+U (U = 1 eV on Ce)", "starting_structure": "a calculated one from the Alexandria database"}, "ground_state": {"method": "r²SCAN+U", "program": "dft", "energy_above_hull_meV_per_atom": 0, "magnetic_order": "antiferromagnetic", "kind_of_order_is_decided_in_this_method": false}, "notes_on_the_results": {"notes": ["In 10²¹ V/m², Vzz comes out as −2.77 (asymmetry 0.79) at Ce. That isn't given as a value, since the f shell may be partly filled, and this calculation can't be relied on for which of its orbitals are filled.", "By Löwdin's projections, Cl1's p orbital along the axis of Vzz holds 1.92 electrons, and the two across it 1.83 each on average; Cl2's p orbital along the axis of Vzz holds 1.81 electrons, and the two across it 1.85 each on average; Cl3's p orbital along the axis of Vzz holds 1.87 electrons, and the two across it 1.81 each on average. These counts move charge from anions to cations, so they compare only between sites with like neighbours, and to about 0.03 electron. In our tests an imbalance of under 0.2 electron followed the gradient poorly.", "The gradients are those of the magnetic state, whose order, uneven filling of the orbitals or slight distortion can give a site a gradient or an asymmetry that the structure's symmetry forbids. Where it makes a site's atoms differ, the largest is given. Vzz runs from −5.27 to −4.97 at Cl1, from −2.07 to −1.73 at Cl3 and from −2.77 to −2.47 at Ce. An NQR line leaves out the hyperfine field of that order, which would split it.", "The remaining notes are on the crystal's structure and ground state.", "The lowest calculated mixture of competing phases rests on the fitted energy of Ce, with which that metal's compounds are usually off by 0.1 eV for each of its atoms, and seldom by over 0.3. Alloys and other metal-rich compounds of Ce are left out in r²SCAN+U, and one of them might lower the mixture.", "The magnetic order is undecided, since the states that were compared may fill their orbitals differently.", "A distortion to a lower symmetry strains the crystal by up to 0.5% and shifts atoms by up to 0.07 Å, which is averaged out in the structure that is given.", "The electrons with a U may settle in several states, and this is the lowest that a search found in this cell."]}, "run_times": {"this_property": ["r²SCAN+U single point with electric field gradients (36 atoms, 36 k-points, spin-polarised): 14 min on 16 vCPUs (Intel Xeon).", "r²SCAN+U single point (36 atoms, 36 k-points, spin-polarised): 14 min on 16 vCPUs (Intel Xeon).", "Together these used 7.5 vCPU-hours."]}}